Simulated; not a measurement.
{"formula": "TaFeGe", "space_group": "Pnma", "property": "pair of antisites", "of": {"defect": "Fe and Ta on each other's sites", "charge": 0}, "method": {"name": "r²SCAN supercell, relaxed in a fixed cell", "program": "dft", "known_error": "It wasn't checked against measurement; in our tests larger cells changed it by up to 0.52 eV, and may change it by more where the two atoms aren't neighbours or leave their sites."}, "notes": ["Two nearby atoms of unlike elements, from among Fe, Ge and Ta, were exchanged in an antiferromagnetic supercell of 48 atoms that repeats every 9.6 Å, and all atoms were relaxed in the fixed cell.", "The values leave out spin–orbit coupling.", "The remaining notes are on the crystal's structure and ground state.", "r²SCAN can give a metal moments that are too large, or that the real one lacks, and can choose the wrong order."], "values": {"energy_to_exchange_two_nearby_atoms_eV": 1.54}, "structure": {"cell": {"a": 6.413, "b": 3.565, "c": 7.626}, "sites": [["Ta", "4c", 0.0378, 0.25, 0.1627], ["Fe", "4c", 0.1351, 0.25, 0.5615], ["Ge", "4c", 0.2634, 0.25, 0.8643]], "relaxed_in": "r²SCAN", "starting_structure": "a calculated one from the Materials Project"}, "ground_state": {"method": "r²SCAN", "program": "dft", "energy_above_hull_meV_per_atom": 0, "magnetic_order": "antiferromagnetic"}, "notes_on_the_results": {"notes": ["The cheapest pair is Fe–Ta (3.10 Å), whose exchange takes 1.54 eV.", "The mean distance to the atoms that were nearest to each site goes from 2.51 to 2.59 Å with Ta on Fe's site (2 Fe and 4 Ge, which end at 2.52 to 2.67 Å) and from 2.72 to 2.64 Å with Fe on Ta's site (2 Fe and 5 Ge, which end at 2.53 to 2.73 Å).", "The exchanged atoms' moments: Fe +2.9 μB, against +2.5 on its own site. Each is counted in a sphere whose size follows the atom's shortest bond, so part of a change can come from that. It has a net moment of 0.89 μB.", "A learned potential (PET-OMat) gave DFT its first guesses, and found no other low minimum by pushing the atoms around this pair, leaving aside any in which it goes back. Also relaxed: Fe–Ta (2.97 Å), 0.22 eV higher; Fe–Ta (2.86 Å), 0.27 eV higher; Fe–Ge (2.45 Å), 1.17 eV higher; Fe–Ge (2.42 Å), 1.38 eV higher. That comparison is only on the relaxation's coarser k-points. Further pairs were relaxed only with that potential, which puts Ge–Ta (2.68 Å), Ge–Ta (2.64 Å) and Ge–Ta (2.70 Å) higher, though it can misrank them."]}, "run_times": {"this_property": ["The learned potential PET-OMat, relaxations of a supercell with an antisite pair (48 atoms, 8 defect positions): 40 s on 16 vCPUs (Intel Xeon).", "r²SCAN relaxation in a fixed cell, 7 runs (48 atoms, 3×3×3 k-mesh, spin-polarised): from 94 s (5 steps) to 3.0 min (6 steps) on 16 vCPUs (AMD EPYC), summing to 16 min.", "r²SCAN single point, 13 runs (spin-polarised): from 42 s (12 atoms, 864 k-points) to 3.9 min (48 atoms, 6×6×6 k-mesh) on 16 vCPUs (AMD EPYC), summing to 18 min.", "r²SCAN single point (12 atoms, 108 k-points, spin-polarised): 21 s on 4 vCPUs (AMD EPYC).", "Together these used 9.5 vCPU-hours.", "Its runs, timed or not, include those on the perfect crystal."]}}